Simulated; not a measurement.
{"step": "Ir(CH2CHCHCH2)(Cp)* → Ir(CH2CHCHCH2)* + (Cp)*", "covered_by": "NH*, 9 in the cell, or 5.6 a nm²", "abbreviations": {"Cp": "cyclopentadienyl, C5H5"}, "face": "Ir(111)", "about": "Part of a network of reactions for the thermal atomic layer deposition of Ir on itself. The slab was cut from the crystal at rev-vdW-DF2's lattice (a = 3.859 Å), and is 11.1 Å thick, with its lowest 67% of atoms held. In rev-vdW-DF2's tests of this slab with Cl, CO and an adatom, a finer k-mesh than the energies' moved an energy of adsorption by up to 0.02 eV (1.0%), a wider cell (where the site was the same) by 0.05 eV (2.3%), and more held layers by 0.06 eV (2.9%), where the percentages are of those energies' mean size.", "method": "Plane-wave PAW DFT in our DFT code. rev-vdW-DF2 made the structures and vibrations, from starts that learned potentials proposed, and r²SCAN+rVV10, optB88-vdW and RPBE are single points on those structures. optB88-vdW is close kin to rev-vdW-DF2, so their agreement shows little. RPBE has no dispersion, so it binds large fragments too weakly, to the slab and to each other. A star marks what is adsorbed. Energies are electronic, with no zero-point energy unless they say so. PET-MAD ran with D3 dispersion. The slab is Ir150, with its lowest 100 atoms held, in a cell of 1.61 nm² by 32.5 Å, with a dipole correction. Its k-mesh is 2×2 shifted for structures and 3×3 shifted for energies, which are extrapolated from a Gaussian smearing of 0.2 eV. Each energy had a search for lower electronic states. rev-vdW-DF2's also tested for a magnet, and the other methods have spin only where it found one. In a bond or a structure the slab's atoms are marked (s) and the layer's (l), and z is from the slab's highest atom under the layer alone. Atoms count as bonded within 1.22 times the sum of their covalent radii plus 0.1 Å, and hollows of different stacking aren't told apart. Wavenumbers are with the slab held still, so by the reduced mass the stretch of a bond to one of its atoms is too low, by up to about half where that atom is much the lighter. The layer is held still too, so the stretch of a heavy atom's bond to one of its light atoms can be several times too low. The layer's copies are spectators, and whatever the equation names is added to them. Every structure has that same count, which stay whole on the slab but are arranged anew, and its energy is taken against the layer alone, as its own search arranged it, which needn't be the lowest way. What is added can squeeze the spectators into the rest of a small cell, which can cost more than on a wide face at this coverage. Only a metal atom that is added, bare or in a complex, may bond to spectators, and not if one of its ligands is their like. Any other bond to one counts as another species, and so as another step. Whether such a layer would form, or last at a process's temperature, isn't tested here. Each reactant and product is at its lowest found, in a cell of its own with the whole layer. But Ir(CH2CHCHCH2)(Cp)* was sought by landing the free molecule, so a lower form may lie behind a barrier. A path may pass through such a form, and the values still count from the given one.", "the_layer_alone_in_rev-vdW-DF2": {"copies_by_their_bonds": {"N to 3 Ir": 9}}, "search": "The learned potential PET-MAD began 32 scans, tried tops in 96 further arrangements of the spectators, and refined the lowest. DFT tried 2 of its lowest paths, and a lower one may exist. Moves between sites, of the spectators too, are taken to be faster than the step.", "known_errors": ["Against 15 barriers of small molecules on Ru, Rh, Ir and NiAl, derived from measurements (three are those of functionals that match molecular beams, one of them RPBE), the mean absolute error was 0.41 eV (46% of the mean size) in rev-vdW-DF2, 0.50 (55%) in r²SCAN+rVV10, 0.35 (39%) in optB88-vdW and 0.16 (18%) in RPBE. On average rev-vdW-DF2 put the 7 from the gas 0.56 eV (77%) too low, the 5 splittings on the surface 0.29 eV (31%) too low and the 3 recombinations 0.28 eV (22%) too high. In rev-vdW-DF2, 29 differences between them of over 0.2 eV (0.87 on average) were 58% off, and 86% had the right sign. So rev-vdW-DF2 missed our pass mark (0.2 eV and 25%, with differences under 50% off and 85% right in sign). RPBE met it. Trends between faces are barely tested. No measured case had a halogen, a precursor or a large ligand, or was on Mo or a silicide.", "In all 26 whole reactions that were checked against tabulated enthalpies (of metal halides, carbonyls and RuO₄), all four methods put the way from the gaseous precursor to the film too far uphill, by a mean 1.6 to 1.9 eV a molecule (47% to 57% of the mean size). Their spread doesn't show this error, and how it's shared among the steps is unknown.", "That check is of clean faces. Among spectators only two values were checked, water's binding among O on Ru and CO's barrier to burning among O on Rh (with 0.44 of a layer, against the measured 0.5), and the mean absolute error was 0.18 eV (20% of the mean size) in rev-vdW-DF2, 0.33 (37%) in r²SCAN+rVV10, 0.18 (21%) in optB88-vdW and 0.27 (30%) in RPBE. These are too few for a pass.", "A lower arrangement may exist. A fragment that is no step's reactant has seldom had such a start.", "Of 161 random states and tops on covered faces, a search twice as long from another seed found one lower by over 0.1 eV for 29 (18%), by 1.12 eV at most, and only a higher one for 25. It found one for 1 of the 2 that had none.", "In 14 random cases with no spin in the narrower cells, VASP's r²SCAN+rVV10 gave the saddles' heights over their two ends within 0.008 eV of this program's on average (1.0% of their mean size), and 0.04 eV at worst."], "outcome": "The top is a saddle that was converged on DFT's forces, with a negative curvature along its mode. DFT relaxations from its two sides gave the structures before and after it. Those could stop at 0.05 eV/Å, so either may be a shelf and no true minimum. It's the highest point of a path of several stages, not all of which DFT followed. The reactants are still whole on both sides of this saddle, so it only changes how they're bound. ", "top_above_the_reactants_eV": {"covered": {"r²SCAN+rVV10": 2.34, "optB88-vdW": 2.27, "RPBE": 3.09}, "clean": {"rev-vdW-DF2": 0.68, "r²SCAN+rVV10": 0.62, "optB88-vdW": 0.8, "RPBE": 1.21}}, "top_above_the_free_molecule_eV": {"covered": {"r²SCAN+rVV10": 1.26, "optB88-vdW": 1.22, "RPBE": 3.24, "signs": "agree"}, "clean": {"rev-vdW-DF2": -0.33, "r²SCAN+rVV10": -0.71, "optB88-vdW": -0.26, "RPBE": 1.54}}, "rise_of_the_top_from_the_clean_face_eV": {"r²SCAN+rVV10": 1.97, "optB88-vdW": 1.48, "RPBE": 1.7, "signs": "agree"}, "rates": {"about": "By transition-state theory, at kT/h over the highest in free energy of the top and the two sides, with no tunnelling, diffusion or count of equivalent paths. Where two fragments meet, a constant is per site, and is to be multiplied by both coverages. The adsorbate's atoms vibrate harmonically on a rigid slab, with imaginary modes and those under 50 cm⁻¹ raised to that, which understates the entropy of what is loosely bound. They leave out the layer's own vibrations and the entropy of its arrangements. The products apart have no energy here, so no rise to them is counted.", "°C": [200, 300, 400], "forward": {"rev-vdW-DF2_zero_point_change_to_the_top_eV": -0.04, "rev-vdW-DF2_prefactor_over_the_top_at_300_°C_per_s": "1.2e+12", "log10_rate_constant_per_s": {"rev-vdW-DF2": [-12.2, -8.0, -5.0], "r²SCAN+rVV10": [-12.4, -8.1, -5.1], "optB88-vdW": [-11.7, -7.5, -4.5], "RPBE": [-20.4, -14.7, -10.7], "range": [8.7, 7.2, 6.2], "range_without_RPBE": [0.7, 0.6, 0.6]}}, "from_the_gas": {"about": "Of an ideal gas that is trapped at every collision, and then either leaves or takes this step, on 15 sites a nm². It assumes a free way to where the path begins, which may be a ready hole in the layer, so the real chance may be orders of magnitude lower.", "collisions_per_site_and_s_at_10_Pa": [4600.0, 4200.0, 3800.0], "log10_chance_per_collision_if_the_way_in_is_free": {"rev-vdW-DF2": [-20.9, -18.0, -16.0], "r²SCAN+rVV10": [-19.0, -16.5, -14.7], "optB88-vdW": [-18.5, -16.1, -14.4], "RPBE": [-40.1, -34.0, -29.6], "range": [21.6, 17.9, 15.2], "range_without_RPBE": [2.4, 1.9, 1.6]}}}, "in_rev-vdW-DF2": {"apart": {"Ir(CH2CHCHCH2)(Cp)*": "it lies clear of the slab"}, "along_the_path": {"before": {"eV_against_the_top_on_the_structures_mesh": -1.7, "parting_Ir1–C18_Å": 2.19, "bonded": "no bond to the slab"}, "top": {"eV_against_the_top_on_the_structures_mesh": 0.0, "parting_Ir1–C18_Å": 2.24, "bonded": "no bond to the slab"}, "after": {"eV_against_the_top_on_the_structures_mesh": -1.18, "parting_Ir1–C18_Å": 3.31, "bonded": "Ir to 3 Ir"}}, "at_the_top": {"bonds_to_the_slab_Å": "none, and the nearest contact is 2.52 Å", "own_bonds_Å": {"Ir1–C2": 2.1, "Ir1–C5": 2.15, "C2–C5": 1.44, "Ir1–C7": 2.18, "Ir1–C9": 2.1, "C7–C9": 1.44, "C12–C14": 1.4, "C14–C16": 1.41, "Ir1–C18": 2.24, "Ir1–C20": 2.25, "C18–C20": 1.46}, "bader_charge_e": -0.04, "bader_charges_e": {"Ir1": 0.44, "C2": -0.07, "C5": -0.09, "C7": -0.12, "C9": -0.09, "C12": -0.06, "C14": -0.06, "C16": -0.1, "C18": -0.11, "C20": -0.14}, "work_function_eV": {"the_layer_alone": 3.59, "with_it": 3.74}, "wavenumbers_cm-1": "34i 37 46 63 92 107 120 127 146 179 207 322 324 378 433 458 485 577 592 637 709 743 790 794 801 816 822 826 848 859 898 932 981 983 997 1018 1024 1055 1059 1091 1097 1142 1171 1254 1322 1332 1350 1404 1409 1431 1436 1455 2971 2977 3033 3049 3060 3071 3085 3093 3103 3104 3128", "to_the_nearest_spectators_Å": ["H13–H(l) 1.98", "C16–H(l) 2.05", "H8–N(l) 2.27"], "structure_Å": "Ir1 0.00 0.00 2.95; C2 0.81 1.23 4.45; H3 0.16 1.25 5.34; H4 1.87 1.10 4.70; C5 0.50 2.05 3.31; H6 1.26 2.58 2.72; C7 -0.85 2.00 2.86; H8 -1.13 2.51 1.95; C9 -1.72 1.06 3.53; H10 -1.81 1.07 4.62; H11 -2.64 0.79 3.01; C12 1.44 -2.81 3.23; H13 2.39 -3.01 2.74; C14 0.27 -3.58 3.20; H15 0.13 -4.51 2.65; C16 -0.73 -2.90 3.92; H17 -1.74 -3.27 4.12; C18 -0.20 -1.67 4.42; H19 -0.59 -1.18 5.31; C20 1.19 -1.62 3.98; H21 1.99 -1.09 4.50; H(l) 2.36 -4.89 2.11; H(l) -1.61 -2.47 2.12; N(l) -3.18 3.04 1.11"}}, "notes": ["Ir(CH2CHCHCH2)(Cp)* is bound differently on the clean face (C to 1 Ir), so the two faces' values are of unlike states.", "On the clean face, the saddle's mode hardly changes the reacting Ir–C distance, so it's mainly another motion, such as a turn, a slide or an approach to the slab.", "In RPBE the reactant lies above the free molecule at this structure, so barriers and rates from that state mean little there."], "run_times": ["a search for a fragment's layers with the learned potential PET-MAD (200 atoms): 5,851 s on 16 vCPUs (AMD EPYC).", "anneals by molecular dynamics, and relaxations with a learned potential, and not DFT (168 atoms): 184 s on one shared H100.", "relaxations with a learned potential, and not DFT (168 atoms): 2 s on one shared H100.", "rev-vdW-DF2 relaxation of a slab in our DFT code, 5 runs (168 atoms): 226 to 295 s each on 16 vCPUs (AMD EPYC, Intel Xeon).", "a run of our DFT code that needed more memory, 3 runs (168 to 189 atoms): 299 to 425 s each on 16 vCPUs (AMD EPYC, Intel Xeon).", "rev-vdW-DF2 single point on a slab in our DFT code, with a search for lower electronic states, 3 runs (168 to 189 atoms): 1,034 to 1,214 s each on 32 vCPUs (AMD EPYC, Intel Xeon).", "a search for a fragment's poses with the learned potential PET-MAD (171 atoms): 1,483 s on 16 vCPUs (Intel Xeon).", "a search for a step's saddles with the learned potential PET-MAD, 2 runs (171 to 189 atoms): 4,284 to 7,580 s each on 16 vCPUs (AMD EPYC, Intel Xeon).", "a search for a fragment's poses among spectators with the learned potential PET-MAD (189 atoms): 573 s on 16 vCPUs (Intel Xeon).", "rev-vdW-DF2 search for a saddle and its ends in our DFT code, with the learned potential PET-MAD choosing the steps (189 atoms): 21,521 s on 16 vCPUs (Intel Xeon).", "r²SCAN+rVV10 single point on a slab in our DFT code, with a search for lower electronic states, 2 runs (168 to 189 atoms): 865 to 1,045 s each on 16 vCPUs (AMD EPYC, Intel Xeon).", "optB88-vdW single point on a slab in our DFT code, with a search for lower electronic states, 2 runs (168 to 189 atoms): 313 to 676 s each on 16 vCPUs (AMD EPYC, Intel Xeon).", "RPBE single point on a slab in our DFT code, with a search for lower electronic states, 2 runs (168 to 189 atoms): 285 to 322 s each on 16 vCPUs (AMD EPYC, Intel Xeon).", "rev-vdW-DF2 single point on a slab in our DFT code, with a search for lower electronic states (168 atoms): 105 s on 16 vCPUs (AMD EPYC).", "rev-vdW-DF2 force constants of an adsorbate by finite differences in our DFT code, 4 runs (189 atoms): 2,561 to 4,049 s each on 16 vCPUs (Intel Xeon)."]}